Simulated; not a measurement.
{"formula": "Sr6Bi3Sb", "space_group": "P2_1/c", "property": "refractive index and optical absorption", "method": {"name": "r²SCAN+rVV10 by independent particles, moved to HSE06's gap, without excitons, local fields, phonons or spin–orbit coupling", "program": "dft", "known_error": "In our tests on 54 crystals with direct gaps over 1.2 eV, it missed the refractive index measured below the gap by 3% on average, while Abbe numbers were about a quarter too high, and absorption near the edge was often only half the measured."}, "notes": ["If p, d or f levels of Bi and Sb form a band edge, spin–orbit coupling mixes them, which can shrink the spread between polarisations.", "The onsets share the error of HSE06's gap. In our tests on 56 compounds of Tl, Pb or Bi, HSE06 without spin–orbit coupling missed the measured gap by 0.5 eV on average, and was usually too wide.", "The remaining notes are on the crystal's structure and ground state.", "The ground state's two gaps alone don't show whether spin–orbit coupling has inverted the bands.", "Without spin–orbit coupling, the gap in r²SCAN+rVV10 of a compound of Pb, Bi or Po can be far wider than the real one, as it is in PbTe and Bi₂Te₃.", "With spin–orbit coupling a gap in r²SCAN+rVV10 is usually too narrow, unless the bands are inverted, so it needn't be nearer the real one than the gap without."], "caution": "Some of these results are doubtful; see the notes after them.", "structure": {"cell": {"a": 8.258, "b": 8.828, "c": 14.233, "beta": 124.95}, "sites": [["Sr", "4e", 0.1137, 0.1832, 0.4311], ["Sr", "4e", 0.2405, 0.6902, 0.4227], ["Sr", "4e", 0.4065, 0.0802, 0.2516], ["Bi", "2a", 0, 0, 0], ["Bi", "4e", 0.2207, 0.0798, 0.7468], ["Sb", "2d", 0.5, 0, 0.5]], "relaxed_in": "r²SCAN+rVV10", "starting_structure": "a calculated one from the Alexandria database"}, "values": {"refractive_index_at_long_wavelengths": 2.99, "electronic_permittivity": 8.96, "refractive_index_at_589_nm": 3.66, "refractive_index_at_589_nm_by_polarisation": {"along b": 3.42, "at 23° from a": 3.68, "at 12° from c": 3.87}, "birefringence_at_long_wavelengths": 0.07, "birefringence_at_589_nm": 0.444, "abbe_number": null, "onset_of_direct_absorption_at_1_per_μm_eV": 1.05, "onset_above_band_gap_eV": 0.17, "onset_of_direct_absorption_at_10_per_μm_eV": 1.8, "direct_absorption_at_589_nm_per_μm": 21, "efficiency_of_an_ideal_solar_cell_0.5_μm_thick_by_direct_absorption_percent": 25.2}, "ground_state": {"method": "r²SCAN+rVV10", "program": "dft", "energy_above_hull_meV_per_atom": 89, "magnetic_order": "none"}, "notes_on_the_results": {"notes": ["Every transition is moved up by 0.07 eV, which makes the least direct gap 0.88 eV, as in HSE06. That is also its band gap.", "The transition across r²SCAN+rVV10's least direct gap, at Γ, is allowed: its Kane energy 2|p|²/m is 1.82 eV, as a mean over polarisations. Another strong transition lies only 0.14 eV higher, and isn't counted.", "Some polarisation reaches 1 per μm at 0.93 eV, and at 1.10 eV all of them do, a spread of 0.17 eV. The first polarisation lies at 19° from c and the last at 14° from a, 89° apart.", "Up to 8 eV, the mean ε₂, smoothed by 0.1 eV, has a peak of 13 at 2.9 eV.", "Light of 589 nm lies above the direct gap, so the index there is the real part of a complex one, which we haven't tested and which can change fast with the wavelength. The mean index doesn't rise from 656 nm to 486, where it is 3.91 and 3.41, so it has no Abbe number.", "Sunlight (AM1.5G) offers 52.1 mA/cm² above the band gap of 0.88 eV, of which a film 500 nm thick on a mirror, with no reflection at its front, absorbs 46.1. With only the radiative loss of a perfect absorber with that gap, a film's efficiency would be 25.2%.", "Spin–orbit coupling, which is left out, narrows the least direct gap by 0.33 eV, and may move the onsets by as much. A solar cell's efficiency could be far from this one.", "Spin–orbit coupling may invert these bands, which would make this spectrum's edge false."]}, "run_times": {"this_property": ["HSE06 single point with band energies (20 atoms, 12 k-points, bands at 6 k-points): 29 s on 32 vCPUs (AMD EPYC).", "r²SCAN+rVV10 single point with independent-particle optics (20 atoms, 48 k-points, 24-point k-mesh for the optics, 320 bands, k·p interpolation between the k-points): 63 s on 16 vCPUs (AMD EPYC).", "r²SCAN+rVV10 single point with independent-particle optics (20 atoms, 48 k-points, 1 k-point for the optics, 96 empty bands): 41 s on 16 vCPUs (AMD EPYC).", "Together these used 43 vCPU-minutes."]}}